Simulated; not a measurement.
{"formula": "Co10Ge3O16", "space_group": "R-3m", "property": "a calculation that gave no result", "of": {"calculation": "the dielectric response"}, "method": {"name": "the dielectric response, for the crystal as relaxed in r²SCAN+U (U = 2.3 eV on Co)", "program": "dft"}, "notes": ["Perturbation theory here doesn't take r²SCAN+U with spin. So this calculation moves atoms for the vibrations and the Born charges, and takes the electronic permittivity from HSE06, or failing that from PBEsol. It also repeats the whole in PBEsol, for comparison.", "The remaining notes are on the crystal's structure and ground state.", "In our tests on oxides, the gap in r²SCAN with a U missed measured ones by 0.5 eV on average, and was about as often too wide as too narrow.", "r²SCAN+U can choose the wrong magnetic order, or give one to a crystal that really has none."], "structure": {"cell": {"a": 5.961, "c": 28.994}, "sites": [["Co", "3a", 0, 0, 0], ["Co", "9d", 0.5, 0, 0.5], ["Co", "18h", 0.1633, 0.8367, 0.5853], ["Ge", "3b", 0, 0, 0.5], ["Ge", "6c", 0, 0, 0.311], ["O", "6c", 0, 0, 0.1236], ["O", "6c", 0, 0, 0.3727], ["O", "18h", 0.1496, 0.8504, 0.4622], ["O", "18h", 0.1639, 0.8361, 0.7079]], "relaxed_in": "r²SCAN+U (U = 2.3 eV on Co)", "starting_structure": "a measured one from the Crystallography Open Database"}, "ground_state": {"method": "r²SCAN+U", "program": "dft", "energy_above_hull_meV_per_atom": 0, "magnetic_order": "ferrimagnetic"}, "notes_on_the_results": {"notes": ["The electrons did not reach self-consistency."]}, "run_times": {"this_calculation": ["r²SCAN+U finite-difference Γ-point phonons with their ground state, with its SCF unconverged (29 atoms, 64 k-points, spin-polarised): 20 min on 16 vCPUs (AMD EPYC).", "r²SCAN+U single point with Berry-phase polarisation, 38 runs (29 atoms, 75 k-points, spin-polarised): 2.8 to 15 min each on 16 vCPUs (AMD EPYC), summing to 4.7 h.", "r²SCAN+U single point with Berry-phase polarisation, with its SCF unconverged, 7 runs (29 atoms, 75 k-points, spin-polarised): 7.5 to 15 min each on 16 vCPUs (AMD EPYC), summing to 64 min.", "Together these used 98 vCPU-hours."]}}